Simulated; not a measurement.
{"formula": "MgB9N", "space_group": "R-3m", "property": "band gap's change with temperature", "method": {"name": "the non-adiabatic theory of Allen, Heine and Cardona, with r²SCAN's electrons and harmonic phonons from displaced atoms in a supercell, and a learned potential's thermal expansion", "program": "VASP 6.6.1, with our DFT code for the Born charges, the electronic permittivity and the expansion's effect on the gap; UPET 0.3.1 for the learned potentials; phonopy 4.13.0 to test the phonons; and our own scripts for the force constants, the longest polar waves, Fröhlich's estimate and the expansion", "known_error": "In our tests on tetrahedral group IV, III–V and II–VI semiconductors, 12 slopes near 300 K were typically 12% off measurement, mostly too gentle, and 15 zero-point shifts 40% off (most against the values in Miglio et al., arXiv:2011.12765), mostly too large in size, but other crystals may err far more: in LiH the method missed nearly all of the gap's measured fall from 0 to 300 K."}, "notes": ["Each shift, and each change of the cell, is from the static crystal, whose atoms are at rest. A band edge's shift is positive upward in energy. The edges' wave vectors are the ground state's, and a real or warm crystal may order its valleys otherwise. Excitons, spin–orbit coupling and the phonons' anharmonicity are left out.", "The thermal expansion is by the quasi-harmonic approximation to first order, in the learned potential PET-OMAD, on a structure that the potential relaxed and DFT didn't. Its strains are put on the cell that is given, and DFT gives their effect on the gap.", "Such potentials' expansions are typically 10 to 20% off measurement, and sometimes far more, and they often err on which axis expands more.", "The phonons were calculated in one supercell, of 176 atoms and with one wave vector for its electrons, and interpolated to a mesh of 16×16×16, with a correction for longer polar waves.", "A broadening of the levels by 20 meV leaves the polar phonons' part of the slope unsure by about 20%, and usually too steep.", "Fröhlich's binding, αħω, is what the field of the polar phonons alone would give a carrier at its band edge, and is only for comparison. Its mass is the square of the mean of √m over directions and over the edge's bands, a polar phonon's energy from the edge.", "A band edge's k is in the reciprocal vectors of the cell that is given.", "The gap at 300 K is the ground state's gap plus the shift, so it has that gap's error.", "The remaining notes are on the crystal's structure and ground state.", "The gap in r²SCAN is typically 20 to 30% too narrow, by our tests."], "caution": "Some of these results are doubtful; see the notes after them.", "structure": {"cell": {"a": 5.478, "c": 19.987}, "sites": [["Mg", "6c", 0, 0, 0.1959], ["B", "18h", 0.1059, 0.8941, 0.5362], ["B", "18h", 0.1078, 0.8922, 0.0676], ["B", "18h", 0.1562, 0.8438, 0.6827], ["N", "6c", 0, 0, 0.3004]], "relaxed_in": "r²SCAN", "starting_structure": "a measured one from the Crystallography Open Database"}, "values": {"slope_at_300_K_meV_per_K": -0.33, "zero_point_shift_meV": -185, "shift_at_300_K_meV": -242, "change_from_0_to_300_K_meV": -57, "band_gap_at_300_K_in_r²SCAN_eV": 1.65, "by_vibrations_at_a_fixed_lattice": {"slope_at_300_K_meV_per_K": -0.35, "zero_point_shift_meV": -198, "shift_at_300_K_meV": -258}, "by_thermal_expansion": {"slope_at_300_K_meV_per_K": 0.02, "zero_point_shift_meV": 13, "shift_at_300_K_meV": 16}, "valence_edge_at_a_fixed_lattice": {"at": "the zone-boundary point k = (0, 0, 1.5)", "slope_at_300_K_meV_per_K": 0.16, "zero_point_shift_meV": 104, "shift_at_300_K_meV": 129}, "conduction_edge_at_a_fixed_lattice": {"at": "the zone-boundary point k = (0.5, 0, 0.5)", "slope_at_300_K_meV_per_K": -0.19, "zero_point_shift_meV": -94, "shift_at_300_K_meV": -129}, "frohlich_coupling": {"hole": 1.9, "electron": 1.1}, "frohlich_binding_meV": {"hole": 62, "electron": 35}, "frohlich_mass_m_e": {"hole": 1.3, "electron": 0.44}, "mean_electronic_permittivity": 6.9, "mean_static_permittivity": 14.7, "mean_polar_phonon_meV": 33, "mean_phonon_meV": 86, "rms_displacement_along_one_axis_pm": {"B": {"0 K": 5.0, "300 K": 5.7}, "N": {"0 K": 4.5, "300 K": 5.4}, "Mg": {"0 K": 6.2, "300 K": 10.4}}, "volume_change_in_a_learned_potential_percent": {"0 K": 1.38, "300 K": 1.53}, "axes_change_at_300_K_in_a_learned_potential_percent": {"a": 0.41, "c": 0.71}}, "ground_state": {"method": "r²SCAN", "program": "our DFT code", "energy_above_hull_meV_per_atom": 0, "band_gap_eV": 1.89, "magnetic_order": "none"}, "notes_on_the_results": {"notes": ["A second learned potential, PET-MAD, gives its own expansion, likewise of a structure that it relaxed, which moves the gap by +14 meV at 0 K and +16 meV at 300 K, with a slope of +0.017 meV/K.", "Halving that mesh moves the shifts at 0 and 300 K by 13 and 5 meV, and the slope by 0.04 meV/K.", "Another valley lies close to the valence edge, and may shift differently.", "In VASP's runs for the vibrations, the gap between the wave vectors of the ground state's edges is 1.88 eV before any shift."]}, "run_times": {"this_property": ["Our DFT code, r²SCAN single point, 8 runs (22 atoms): from 8 s (108 k-points) to 11 s (245 k-points) on 4 vCPUs (AMD EPYC), summing to 78 s.", "Our DFT code, r²SCAN DFPT permittivity and Born charges with their ground state (22 atoms, 108 k-points, further k-points of its own for the field's response): 44 s on 4 vCPUs (Intel Xeon 6975P-C).", "The learned potential PET-OMAD, relaxation, and quasi-harmonic phonons in supercells (22-atom unit cell): 6.0 min on 4 vCPUs (AMD EPYC).", "Our DFT code, r²SCAN single point with band energies, 9 runs (22 atoms): from 7 s (108 k-points, bands at 16 k-points) to 10 s (4×4×4 k-mesh, bands at 21 k-points) on 4 vCPUs (AMD EPYC), summing to 77 s.", "The learned potential PET-MAD, relaxation, and quasi-harmonic phonons in supercells (22-atom unit cell): 5.6 min on 4 vCPUs (AMD EPYC)."]}}